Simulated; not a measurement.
{"formula": "V2NiCu", "space_group": "P4/mmm", "property": "Bader charges", "method": {"name": "r²SCAN, with Bader's analysis of the density", "program": "our DFT code", "known_error": "In our tests on over 100 crystals, our DFT code's and VASP's mean charges of an element differed by 0.01 e in the median, and by about 0.3 e at most, in perchlorates, where our DFT code's match a calculation with all the electrons."}, "notes": ["A Bader charge is not an oxidation state: in a salt it's usually smaller, and in an alloy it also counts how the atoms share the space.", "Our own script averages the atoms' charges, and gives any maximum of the density on a bond between two like atoms of a non-metal or metalloid to those atoms.", "Electrons between the atoms, as in an electride, count as an atom's unless the density has a maximum there.", "The remaining notes are on the crystal's structure and ground state.", "r²SCAN can give a metal moments that are too large, or that the real one lacks, and can choose the wrong order."], "values": {"mean_charges_e": {"V": 0.75, "Ni": -0.82, "Cu": -0.69}, "mean_basin_volumes_Å3": {"V": 10.6, "Ni": 13.3, "Cu": 13.9}}, "structure": {"cell": {"a": 2.531, "c": 7.558}, "sites": [["V", "2g", 0, 0, 0.2417], ["Ni", "1c", 0.5, 0.5, 0], ["Cu", "1d", 0.5, 0.5, 0.5]], "relaxed_in": "r²SCAN", "starting_structure": "a calculated one from the Alexandria database"}, "ground_state": {"method": "r²SCAN", "program": "our DFT code", "energy_above_hull_meV_per_atom": 95, "magnetic_order": "antiferromagnetic"}, "run_times": {"this_property": ["Our DFT code, r²SCAN single point with Bader charges (8 atoms, 2,028 k-points, spin-polarised): 56 s on 16 vCPUs (Intel Xeon)."]}}